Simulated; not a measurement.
{"formula": "Cu3VS4", "space_group": "P-43m", "property": "relaxed structure and ground state", "method": {"name": "PBE+D3", "program": "dft", "in_general": "The crystal is relaxed with density functional theory in a plane-wave PAW code, using PBE+D3, with spin. That is PBE, a GGA functional, with the D3(BJ) correction for dispersion forces. DFT starts from a learned potential's guess (PET-MAD or PET-OMat) where that lies near the starting structure, and from the starting structure too where the guess goes far. A few collinear magnetic orders are tried wherever a moment survives, and the relaxation keeps the starting symmetry unless such an order lowers it. All this is at 0 K, for perfectly ordered crystals, without zero-point energy, spin–orbit coupling or a Hubbard U."}, "values": {"volume_Å3_per_atom": 18.72, "density_g_per_cm3": 4.1, "formation_energy_eV_per_atom": -0.547, "band_gap_eV": 1.06, "least_direct_gap_eV": 1.41, "magnetic_order": "none"}, "structure": {"cell": {"a": 5.311}, "sites": [["Cu", "3c", 0, 0.5, 0.5], ["V", "1b", 0.5, 0.5, 0.5], ["S", "4e", 0.2586, 0.2586, 0.2586]], "relaxed_in": "PBE+D3", "starting_structure": "a measured one from the Crystallography Open Database", "before_relaxation": {"space_group": "P-43m", "cell": {"a": 5.391}, "sites": [["Cu", "3c", 0, 0.5, 0.5], ["V", "1b", 0.5, 0.5, 0.5], ["S", "4e", 0.2628, 0.2628, 0.2628]]}}, "measured": ["Measured at an unlisted temperature: a = 5.391 Å (Trojer, American Mineralogist 51, 890, 1966; COD 9000142). The relaxed volume is 4.4% smaller. In the measured cell, the relaxed fractional coordinates put every atom within 0.04 Å of its measured place."], "notes_on_the_results": {"notes": ["Relaxed Cu₃VS₄: space group P-43m, 8 atoms in the primitive cell, 18.72 Å³ per atom, 4.10 g/cm³", "Neighbours: Cu has 4 S at 2.27 Å and 2 V at 2.66 Å [CuS₄ tetrahedron]. V has 4 S at 2.22 Å and 6 Cu at 2.66 Å [VS₄ tetrahedron]. S has 1 V at 2.22 Å and 3 Cu at 2.27 Å. The shortest Cu–Cu distance is 3.76 Å.", "Formation energy: −0.547 eV per atom, from fcc Cu (space group Fm-3m), bcc V (space group Im-3m) and orthorhombic S₈ (space group Fddd).", "Magnetism: no moments survive from a start with parallel spins.", "Band gap (PBE+D3): 1.06 eV, indirect, from R to X. The least direct gap is 1.41 eV, at a point near k = (0.5, 0.5, 0.2). Here k is in the reciprocal axes of the conventional cell."]}, "run_times": {"this_calculation": ["PBE+D3 single point, 2 runs (8 atoms): 2 s (256 k-points) and 4 s (54 k-points, spin-polarised) on 4 vCPUs (AMD EPYC).", "PBE+D3 relaxation (8 atoms, 54 k-points, 5 steps): 6 s on 4 vCPUs (AMD EPYC).", "PBE+D3 single point with band energies, 3 runs (8 atoms, 54 k-points): from 2 s (bands at 7 k-points) to 5 s (bands at 36 k-points) on 4 vCPUs (AMD EPYC), summing to 11 s.", "s-dftd3, D3 dispersion energies at several volumes (8 atoms): 1 s on 4 vCPUs (AMD EPYC).", "Together these used 96 vCPU-seconds."]}}